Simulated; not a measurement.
{"formula": "EuGaTeO6", "space_group": "P312", "property": "Bader charges", "method": {"name": "r²SCAN, with Bader's analysis of the density", "program": "our DFT code", "known_error": "In our tests on over 100 crystals, our DFT code's and VASP's mean charges of an element differed by 0.01 e in the median, and by about 0.3 e at most, in perchlorates, where our DFT code's match a calculation with all the electrons."}, "notes": ["A Bader charge is not an oxidation state: in a salt it's usually smaller, and in an alloy it also counts how the atoms share the space.", "Our own script averages the atoms' charges, and gives any maximum of the density on a bond between two like atoms of a non-metal or metalloid to those atoms.", "The values leave out spin–orbit coupling.", "The remaining notes are on the crystal's structure and ground state.", "r²SCAN puts Eu's filled 4f levels too high, which narrows the gap of a compound of divalent Eu or closes it, and its volume can be 5% too small. It also binds trivalent Eu too weakly, by about 0.6 eV for each Eu atom beyond its usual error, in our test against measurement.", "Beside the open 4f shell of trivalent Ce, Eu or Yb, the gap in r²SCAN usually opens at the 4f levels, and was 4 to 8 times too narrow in our tests on five oxides.", "r²SCAN can choose the wrong magnetic order, or give one to a crystal that really has none."], "caution": "The crystal's structure or ground state is in some doubt; see the notes after the results.", "values": {"mean_charges_e": {"Eu": 2.24, "Ga": 2.02, "Te": 3.45, "O": -1.28}, "mean_basin_volumes_Å3": {"Eu": 15.7, "Ga": 6.9, "Te": 8.4, "O": 13.8}}, "structure": {"cell": {"a": 5.122, "c": 5.02}, "sites": [["Eu", "1a", 0, 0, 0], ["Ga", "1d", "1/3", "2/3", 0.5], ["Te", "1f", "2/3", "1/3", 0.5], ["O", "6l", 0.3704, 0.0081, 0.7149]], "relaxed_in": "r²SCAN", "starting_structure": "a calculated one, made by putting other elements into a structure from the Materials Project or the Crystallography Open Database and relaxing it with the learned potential PET-OMat"}, "ground_state": {"method": "r²SCAN", "program": "our DFT code", "energy_above_hull_meV_per_atom": 0, "magnetic_order": "ferromagnetic"}, "notes_on_the_results": {"notes": ["The remaining notes are on the crystal's structure and ground state.", "Its Eu has a moment of about 6 μB, which marks it as trivalent, or nearly so. The real trivalent ion has no moment in its ground state, since its orbital moment, which is left out here, cancels its spin. r²SCAN also puts its one empty majority-spin 4f level at or just above the Fermi level, which closes any real gap or makes it far too narrow.", "A distortion to a lower symmetry strains the crystal by up to 0.7% and shifts atoms by up to 0.01 Å, which is averaged out in the structure that is given."]}, "run_times": {"this_property": ["Our DFT code, r²SCAN single point with Bader charges (9 atoms, 360 k-points, spin-polarised): 70 s on 16 vCPUs (Intel Xeon)."]}}